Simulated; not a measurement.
{"film": "HfN", "face": "HfN(100)", "precursor": "HfF4", "co_reactants": ["H2", "NH3"], "about": "A calculated cycle of thermal atomic layer deposition (ALD), in growth on one face of the film itself, so it says nothing of nucleation on another material. Its values are calculated, and use a measurement only where they say so. The precursor and the process may never have been tried, and volatility wasn't calculated. * marks an adsorbed species, (g) a gas and (s) a solid. Formulas show which atoms are joined, and no multiple bonds.", "caveat": "In rev-vdW-DF2's tests of this slab with Cl, CO and an adatom, a finer k-mesh than the energies' moved an energy of adsorption by up to 0.02 eV (1.1%), a wider cell (where the site was the same) by 0.01 eV (0.6%), and more held layers by 0.07 eV (3.0%), where the percentages are of those energies' mean size. Its low work function can bring the program's warning of density in the vacuum, but 7.5 Å more vacuum moved the energies of NH₃, NH₂ and Br by at most 0.001 eV (0.1% of their binding). Vibrations are taken on a rigid slab, so by the reduced mass the stretch of a bond to one of its N, other than H's, can be a quarter or more too low.", "series": ["Thermal ALD on HfN(100) with H2 and then NH3, in which the metal's precursor changes", "Thermal ALD on HfN(100) from HfF4, in which the co-reactant changes", "Thermal ALD from HfF4 and H2 and then NH3, in which the film or its face changes"], "conditions": "HfF4 at 10 Pa for 2 s, then H2 at 100 Pa for 10 s, then NH3 at 100 Pa for 10 s, each followed by 5 s in vacuum. Single HfF4 units are in equilibrium with larger molecules, which are taken to land as such units with no barrier.", "method": {"slab": "The slab was cut from the crystal at rev-vdW-DF2's lattice (a = 4.529 Å), and is 6.9 Å thick, with its lowest 50% of atoms held and Hf and N outermost. In rev-vdW-DF2 it had the lowest surface energy of 6 endings with the film's own formula, of 6 low-index faces that aren't polar, each in its smallest cell.", "dft": "Plane-wave PAW DFT in our DFT code. Each adsorbed fragment and each step was calculated alone on a slab about 11 to 14 Å wide. Learned potentials proposed poses and paths, and rev-vdW-DF2 gave the structures and the adsorbates' harmonic vibrations. r²SCAN+rVV10, optB88-vdW and RPBE are single points on those. optB88-vdW is close kin to rev-vdW-DF2, so their agreement shows little. RPBE has no dispersion, and can leave a molecule unbound on those structures, which acts as a false barrier to its landing, so its kinetics means little for bulky precursors.", "network": "The steps were listed by rule: the loss of each ligand, the scissions of small fragments, chosen transfers of H and of ligands, and the ways to volatile products. A step outside that list may be faster. A metal complex or silane that any of our cycles doses is taken only in the pose in which it lands, even where a step makes it on the face. Some have a form that is lower by 0.2 to about 2 eV, so such a step can be far too slow. On a nitride the metal can also take one NH3, or a fragment of it, which may have fewer H as ligands leave. It keeps that while its other ligands leave in one assumed order. The metal and its N then join a nitride as at a kink, bare or with one adsorbed O, or in the further run with one halogen, and nitrides can grow in every run. No N bridges two adsorbed metal atoms, and the slab's own N can be bonded to, but leaves only by way of the solid. An amine or a hydrazine gives the metal N only by breaking on the face. For crowding, species with only N, H and the metal count as a co-reactant's, whichever reactant brought their N.", "rates": "Harmonic transition-state theory, on the adsorbates' own modes less a saddle's lowest, with those under 50 cm⁻¹ raised to that, and ideal gases with their full entropy. There's no tunnelling, and equivalent paths count once. Diffusion and a molecule's landing in its adsorbed state are assumed to have no barrier. An atom joins or leaves a solid, with no barrier, as a bare adatom. On a flat face a lone one usually lies well above the solid, so the last ligand may leave more easily at a real step or island. A metal atom can also do so with one of the face's O, as at a kink, and in a further run with one halogen. Either can give etching, which may or may not be real. Where DFT's layers of a compound film's own elements, or of Al or Zn, gather into islands, atoms also pass straight between those and the solids, which can speed etching as well as growth, though a step's values are a lone adatom's. Other atoms first have to leave theirs.", "simulation": "Our own mean-field rate equations, with 15 sites a nm² and nothing fitted to measurements, ran from the clean face for up to 100 cycles. Residues can go on building up for thousands, so even a growth that isn't marked as still changing may later fall, or stop. By-products never return, one with a metal, Si or B but no C or H leaves no faster than its vapour pressure in that functional allows (where it isn't also a reactant, and the calculated solids and 100 Pa of O2 can make it up; RPBE's is often many powers of ten above the others', and can give false etching), and the face keeps its structure. In a cycle, residues stay on top and block the face, and a solid that their chemical potentials favour is only noted. The precursor was also run by itself, on the steps that all its cycles on this face share, and once more with its metal's carbides, nitrides, oxides and phosphides free to grow and one atomic layer of the film within reach. Any carbon of its own can also become graphite, with no barrier, in a third such run, and in no other. In those three its own O, and its N except on a nitride, are crowded as its other fragments are. No other solid has a surface of its own, so the model can miss the growth of an oxide that ends a real window. The cycles ended sooner only where they repeated exactly, or were very slow to integrate. Any others are marked as still changing if their deposit varied by over 5% plus 0.005 atoms a nm² in the last 30, unless they swing. A swing's mean can depend on the time steps. The metal and each calculated compound of the film's two elements can grow, with no barrier to nucleation or to mixing, though a bare metal atom reaches a compound only through its pure solid, and one atomic layer of the earlier film can react in each cycle, or in the whole of a reactant's run by itself. Many windows rest on that depth. Bare foreign adatoms that are under 1e-20 a site name no solid, unless the face also holds islands of them, or bare carbon chains.", "crowding": "A fragment's binding weakens as in DFT's layers of it, or of one with the same two or more atoms other than H, and steeply beyond the densest, which a small cell can make too sharp for a large ligand. Any other, and NH3, is raised by the layer's spreading pressure times its van der Waals footprint, and if it's volatile by at most its binding. Any attraction in DFT's layers is left out, unless single atoms gather into islands. A gas with a calculated vapour pressure counts as volatile above 1e-4 Pa, a sharp switch that can itself start or stop the growth. Only this cycle's own layers lend their curves, so another cycle on this face may crowd the same fragment differently. A molecule that may lie on top of the layer takes almost no room, so one that evaporates slowly can pile up past a layer. A metal complex's saddle is raised as its reactants are, and any other by the mean of its two sides. There are no hydrogen bonds between unlike species, so NH3 and H2O are hindered too much. In 5678 of our rev-vdW-DF2 calculations of a fragment or a saddle in a layer of another, made after this rule was chosen, the mean rise was 0.52 eV, and 0.80 eV by this rule, whose mean error was 0.50 eV (77% of the rises' mean size). 40% of those layers were of O, CO, Cl or F, and 75% on pure metals. A full layer can jam, since a step's products need their whole size in it, which can give a false lack of growth. Growth can be very sensitive to those sizes: making one residue 7% smaller cut one cycle's a hundredfold, and giving fragments that differ only in H their own sizes, in place of one, moved some onsets by over 200 K, in several functionals alike. The model also assumes that H crowds only H, that bare metal atoms crowd only each other, that a co-reactant's own O, N, halogen, Si, B, Al or Zn species crowd only each other (but for O beside a halide or oxide precursor), and that all the rest crowd each other. In DFT's layers those groups do crowd each other. The assumption stands in for a real layer's defects and for reactions on top of it, so the groups' amounts can add up to more than a real face holds. One further run has a single group."}, "checks_against_measurements": ["This model missed our pass mark against published processes (70% of each outcome right, and temperatures within 50 K, better than guessing their median and 75% in order). So did an earlier version, whose cases guided its changes. It ran at its own doses, on flat faces, and is fitted to no case, but wasn't built blind to any. Growth counted, self-limited or not, at any temperature that the paper tried, unless one foreign solid stayed favoured. The figures are rev-vdW-DF2's. Its new cases are too few for a pass. Of 6 processes that grew the metal, it grew it in 3, but all of those are just old cases with one more dose. In 6 that grew an oxide or a nitride, it grew no metal, but nothing else either. For 7 precursors, its temperatures of decomposition were a mean 219 K from the published ones (42% of the absolute temperature; +162 K with its sign), or 120 K (23%; +40 K) if their carbon can become graphite, against 85 K for guessing their median. Many of the published ones are only upper bounds, and one is disputed. On the old cases, which are no test of the changes, it grew the metal in 19 of the 24 that did (RPBE in 4, and rev-vdW-DF2 in 2 if every adsorbate crowds every other), and wrongly in 3 of the 11 that didn't. It was off by 78 K (16%; +58 K) in 18 lowest reported temperatures of growth, against 47 K for guessing, and by 267 K (50%; +255 K) in 8 of decomposition, or 126 K (24%; +37 K) with graphite, against 86 K. Temperatures outside 50 to 650 °C count as those ends, and without graphite 9 of the 15 precursors didn't decompose below 650 °C. Most of the processes that grew the metal burn the ligands of Ru, Rh or Ir, and none confirms the model's growth from a chloride, or of a silicide or an aluminide.", "The model also missed our pass mark on published processes for Co, Cu, Ni, Pt, W and four nitrides, with no silicide or aluminide among them. They were listed beforehand, but the model was then changed after runs on closely related cycles, and a few weren't calculated. In rev-vdW-DF2 it grew the metal in 13 of 15 that did (7 if every adsorbate crowds every other, and 4 in RPBE), though two of those were only a Cu precursor's own decomposition. The count stayed at 13 until more of nitrogen's steps were added, which made it 14, but that came after these results had been seen, so the gain is no test. It grew the metal in just 2 of 12 more that had been set aside as poorer tests. It grew a conducting nitride in 2 of 10 that did, and only from 450 °C. Of 28 that gave an oxide, another nitride or nothing, it wrongly grew the conductor in 11 (4 with that crowding), and nothing in 14. With O₂ or O₃ as the only co-reactant, all 12 processes of Co, Cu, Ni and W really gave oxides, but it gave the metal in 7. It was off by a mean 122 K (23% of the absolute temperature; +89 K with its sign) in 11 lowest reported temperatures of growth, most of all on the nitrides, against 79 K for guessing their median. In 11 temperatures of decomposition, many only bounds and none on Cu or Ni, it was off by 264 K (51%; +264 K), or 135 K (26%; +84 K) with graphite, against 66 K. Those figures count as 650 °C the 2 that didn't grow below that, and the 7 that didn't decompose (1 with graphite).", "Against the tabulated enthalpies of 26 whole reactions of 12 precursors (halides, carbonyls and RuO₄), for each molecule of precursor, the mean absolute error was 1.57 eV (47% of the mean size) in rev-vdW-DF2, 1.59 (47%) in r²SCAN+rVV10, 1.94 (57%) in optB88-vdW and 1.76 (52%) in RPBE. Every one was too far uphill in every method, so the methods' spread doesn't show this error. VASP repeated three of them in all but RPBE, and was a further 0.05 to 0.36 eV uphill (2% to 13% of the error). In rev-vdW-DF2, 93 differences between them of over 0.3 eV (5.1 on average) were 15% off, and 95% had the right sign. So rev-vdW-DF2 missed our pass mark (0.5 eV and 15%). For 3 that burn two precursors' ligands, the mean absolute error was 5.53 eV (8.9% of the mean size) in rev-vdW-DF2, 4.46 (7.1%) in r²SCAN+rVV10, 5.67 (9.1%) in optB88-vdW and 4.88 (7.8%) in RPBE. So rev-vdW-DF2 missed our pass mark (the same).", "Against 15 barriers of small molecules on Ru, Rh, Ir and NiAl, derived from measurements (three are those of functionals that match molecular beams, one of them RPBE), the mean absolute error was 0.41 eV (46% of the mean size) in rev-vdW-DF2, 0.50 (55%) in r²SCAN+rVV10, 0.35 (39%) in optB88-vdW and 0.16 (18%) in RPBE. On average rev-vdW-DF2 put the 7 from the gas 0.56 eV (77%) too low, the 5 splittings on the surface 0.29 eV (31%) too low and the 3 recombinations 0.28 eV (22%) too high. In rev-vdW-DF2, 29 differences between them of over 0.2 eV (0.87 on average) were 58% off, and 86% had the right sign. So rev-vdW-DF2 missed our pass mark (0.2 eV and 25%, with differences under 50% off and 85% right in sign). RPBE met it. Trends between faces are barely tested. No measured case had a halogen, a precursor or a large ligand, or was on Mo or a silicide.", "Against 9 binding energies of H, O and small molecules on Ru, Rh and Ir, derived from measurements, the mean absolute error was 0.33 eV (29% of the mean size) in rev-vdW-DF2, 0.49 (43%) in r²SCAN+rVV10, 0.33 (29%) in optB88-vdW and 0.29 (25%) in RPBE. In rev-vdW-DF2, all of them were too strong. RPBE's error is mostly that of NH₃ and two alkanes, which it binds too weakly or not at all. In rev-vdW-DF2, 7 differences between them of over 0.2 eV (0.61 on average) were 25% off, and 100% had the right sign. So rev-vdW-DF2 missed our pass mark (0.2 eV and 25%, with differences under 50% off and 85% right in sign). Trends between faces are barely tested. No measured case had a halogen, a precursor or a large ligand, or was on Mo or a compound."], "this_network": {"fragments": 59, "steps": {"with a saddle": 102, "with no saddle on their lowest proposed path": 9, "with an estimated top": 16, "dropped, since a fragment of theirs falls apart by itself": 4}, "layers": 7}, "how_steps_are_given": "Each functional's list is the reaction energy and the barrier (electronic, in eV), and log10 of the rate constant per second at 200, 300 and 400 °C. All are for the bare face, and count from reactants that lie apart, so crowding changes them. A rate is the constant times each reactant's coverage, and a landing's is for one site at its dose's pressure. The bonds and the prefactor are rev-vdW-DF2's, and the prefactor goes with the electronic barrier at 300 °C. The lists of fastest steps rank only scissions, chosen transfers and desorption, and not additions or most other reverse steps, which may be faster.", "cycle": {"simulation": "rev-vdW-DF2's at 625 °C", "outcome": "self-limited growth, off the film's composition; a dose converts or removes nearly all of the main solid within reach, so the amounts may depend on that assumed depth", "its last cycle's balance for each Hf atom, to two figures, without traces but with side reactions, which an endless supply of gas can make huge": "2.6 HfF4(g) + 330000 NH3(g) → 0.33 Hf3N4(s) + 1.6 HfF3(g) + 500000 H2(g) + 160000 N2(g) + 5.6 HF(g)", "route": "One closed route along that cycle's net flows, for one unit of Hf3N4. Others run beside it, so its net reaction needn't be the balance. On balance this route takes up no H2.", "net": {"reaction": "3 HfF4(g) + 4 NH3(g) → Hf3N4(s) + 12 HF(g)", "electronic energy, and free energy at 200, 300 and 400 °C with each gas at 1 bar, in eV": {"rev-vdW-DF2": [10.54, 7.65, 7.13, 6.59], "r²SCAN+rVV10": [10.65, 7.76, 7.24, 6.7], "optB88-vdW": [10.98, 8.08, 7.56, 7.03], "RPBE": [13.44, 10.55, 10.03, 9.5]}, "agreement": "The functionals agree on the sign at 300 °C, where they differ by up to 2.90 eV, or 36% of its mean size."}, "doses": [{"dose": "HfF4", "sum": "3 Hf3N4(s) + 3 HfF4(g) → 12 HfN(s) + 12 F*", "steps": [{"step": "HfF4(g) → HfF4*", "times": "3", "rev-vdW-DF2": [-3.23, 0.0, 3.7, 3.7, 3.6], "r²SCAN+rVV10": [-3.99, 0.0, 3.3, 3.6, 3.6], "optB88-vdW": [-3.47, 0.0, 3.7, 3.7, 3.6], "RPBE": [-2.07, 0.0, 3.7, 3.7, 3.6]}, {"step": "HfF4* → HfF3* + F*", "times": "3", "rev-vdW-DF2": [0.37, 1.23, 0.0, 2.3, 3.9], "r²SCAN+rVV10": [0.34, 1.29, -0.6, 1.8, 3.5], "optB88-vdW": [0.33, 1.2, 0.3, 2.5, 4.1], "RPBE": [0.2, 1.19, 0.4, 2.6, 4.2], "bonds_at_the_saddle": "Hf–F 3.81 Å", "log10_prefactor": 13.1}, {"step": "Hf3N4(s) → 3 HfN(s) + N*", "times": "3", "reaction_energy_eV": {"rev-vdW-DF2": 1.29, "r²SCAN+rVV10": 1.35, "optB88-vdW": 1.24, "RPBE": 0.97}}, {"step": "HfF3* + N* → HfNF3*", "times": "3", "rev-vdW-DF2": [-2.65, 0.49, 7.2, 8.1, 8.8], "r²SCAN+rVV10": [-2.71, 0.63, 5.8, 7.0, 7.8], "optB88-vdW": [-2.59, 0.52, 6.9, 7.9, 8.6], "RPBE": [-2.42, 0.54, 6.7, 7.7, 8.4], "bonds_at_the_saddle": "Hf–N 3.00 Å", "log10_prefactor": 12.5}, {"step": "HfNF3* → HfNF2* + F*", "times": "3", "rev-vdW-DF2": [0.61, 1.23, -0.1, 2.2, 3.8], "r²SCAN+rVV10": [0.71, 1.36, -1.5, 1.0, 2.8], "optB88-vdW": [0.6, 1.24, -0.2, 2.1, 3.8], "RPBE": [0.46, 1.23, 0.0, 2.2, 3.8], "bonds_at_the_saddle": "Hf–F 3.72 Å", "log10_prefactor": 13.0}, {"step": "HfNF2* → HfNF* + F*", "times": "3", "rev-vdW-DF2": [0.38, 1.21, 0.3, 2.6, 4.1], "r²SCAN+rVV10": [0.27, 1.15, 1.0, 3.1, 4.6], "optB88-vdW": [0.29, 1.12, 1.3, 3.4, 4.8], "RPBE": [0.17, 1.12, 1.2, 3.3, 4.8], "bonds_at_the_saddle": "Hf–F 3.66 Å", "log10_prefactor": 13.2}, {"step": "HfNF* → HfN* + F*", "times": "3", "rev-vdW-DF2": [0.4, 1.11, 0.9, 3.0, 4.4], "r²SCAN+rVV10": [0.47, 1.2, -0.1, 2.1, 3.7], "optB88-vdW": [0.39, 1.1, 1.0, 3.0, 4.5], "RPBE": [0.26, 1.11, 0.9, 2.9, 4.4], "bonds_at_the_saddle": "Hf–F 3.52 Å", "log10_prefactor": 12.7}, {"step": "HfN* → HfN(s), as at a kink, with no saddle by assumption", "times": "3", "reaction_energy_eV": {"rev-vdW-DF2": -3.27, "r²SCAN+rVV10": -3.31, "optB88-vdW": -3.12, "RPBE": -2.89}}]}, {"dose": "H2", "sum": "6 H2(g) + 12 F* → 12 HF(g)", "steps": [{"step": "H2(g) → H2*", "times": "6", "rev-vdW-DF2": [-0.15, 0.0, 5.8, 5.7, 5.7], "r²SCAN+rVV10": [-0.22, 0.0, 5.8, 5.7, 5.7], "optB88-vdW": [-0.16, 0.0, 5.8, 5.7, 5.7], "RPBE": [0.05, 0.05, 4.2, 4.5, 4.7]}, {"step": "H2* → 2 H*", "times": "6", "rev-vdW-DF2": [-0.57, 0.58, 6.6, 7.4, 8.0], "r²SCAN+rVV10": [-0.92, 0.45, 7.9, 8.6, 9.0], "optB88-vdW": [-0.73, 0.55, 6.9, 7.7, 8.2], "RPBE": [-0.76, 0.58, 6.5, 7.4, 8.0], "bonds_at_the_saddle": "H–H 1.17 Å", "log10_prefactor": 12.5}, {"step": "F* + H* → HF(g)", "times": "12", "note": "No minimum was found for HF*, whose pieces stand for it.", "rev-vdW-DF2": [2.79, 2.79, -15.1, -9.9, -6.2], "r²SCAN+rVV10": [3.29, 3.29, -20.5, -14.3, -10.0], "optB88-vdW": [3.04, 3.04, -17.7, -12.0, -8.0], "RPBE": [2.66, 2.66, -13.8, -8.7, -5.2], "log10_prefactor": 14.7}]}, {"dose": "NH3", "sum": "12 HfN(s) + 4 NH3(g) → 4 Hf3N4(s) + 6 H2(g)", "steps": [{"step": "NH3(g) → NH3*", "times": "4", "rev-vdW-DF2": [-1.07, 0.0, 5.3, 5.2, 5.2], "r²SCAN+rVV10": [-1.17, 0.0, 5.3, 5.2, 5.2], "optB88-vdW": [-1.11, 0.0, 5.3, 5.2, 5.2], "RPBE": [-0.59, 0.0, 5.3, 5.2, 5.2]}, {"step": "NH3* → NH2* + H*", "times": "4", "rev-vdW-DF2": [-0.43, 1.02, 2.7, 4.3, 5.4], "r²SCAN+rVV10": [-0.74, 0.99, 3.0, 4.5, 5.6], "optB88-vdW": [-0.59, 1.06, 2.3, 4.0, 5.2], "RPBE": [-0.46, 1.06, 2.2, 3.9, 5.1], "bonds_at_the_saddle": "N–H 1.46 Å", "log10_prefactor": 13.3}, {"step": "NH2* → NH* + H*", "times": "4", "rev-vdW-DF2": [0.66, 1.87, -4.5, -1.3, 0.9], "r²SCAN+rVV10": [0.42, 1.88, -4.6, -1.5, 0.8], "optB88-vdW": [0.47, 1.81, -3.8, -0.8, 1.4], "RPBE": [0.33, 1.72, -2.9, 0.0, 2.0], "bonds_at_the_saddle": "N–H 1.61 Å", "log10_prefactor": 15.1}, {"step": "NH* → H* + N*", "times": "4", "rev-vdW-DF2": [0.97, 2.07, -8.2, -4.6, -2.1], "r²SCAN+rVV10": [0.78, 2.12, -8.7, -5.0, -2.4], "optB88-vdW": [0.86, 2.08, -8.2, -4.6, -2.1], "RPBE": [1.05, 2.3, -10.6, -6.6, -3.7], "bonds_at_the_saddle": "N–H 1.70 Å", "log10_prefactor": 13.6}, {"step": "3 HfN(s) + N* → Hf3N4(s)", "times": "4", "reaction_energy_eV": {"rev-vdW-DF2": -1.29, "r²SCAN+rVV10": -1.35, "optB88-vdW": -1.24, "RPBE": -0.97}}, {"step": "2 H* → H2*", "times": "6", "rev-vdW-DF2": [0.57, 1.15, 0.9, 3.0, 4.5], "r²SCAN+rVV10": [0.92, 1.37, -1.5, 1.1, 2.9], "optB88-vdW": [0.73, 1.28, -0.5, 1.8, 3.5], "RPBE": [0.76, 1.35, -1.2, 1.3, 3.0], "bonds_at_the_saddle": "H–H 1.17 Å", "log10_prefactor": 13.1}, {"step": "H2* → H2(g)", "times": "6", "rev-vdW-DF2": [0.15, 0.15, 12.4, 12.5, 12.6], "r²SCAN+rVV10": [0.22, 0.22, 11.7, 11.9, 12.1], "optB88-vdW": [0.16, 0.16, 12.3, 12.5, 12.5], "RPBE": [-0.05, 0.0, 13.0, 13.1, 13.1], "log10_prefactor": 13.9}]}]}, "competing_reactions": {"fastest_steps_of_each_reactant_and_ligand": {"HfF4*": [{"step": "HfF4* → HfF3* + F*", "values": "as above"}, {"step": "HfF4* + H* → HfF3* + F* + H*", "note": "Its top isn't a converged saddle, but is held where a learned potential's was. No minimum was found for HF*, whose pieces stand for it.", "rev-vdW-DF2": [0.37, 2.67, -15.2, -10.2, -6.6], "r²SCAN+rVV10": [0.34, 3.04, -19.2, -13.4, -9.3], "optB88-vdW": [0.33, 2.84, -17.0, -11.6, -7.8], "RPBE": [0.2, 2.6, -14.5, -9.5, -6.0], "log10_prefactor": 13.4}, {"step": "HfF4* → HfF4(g)", "rev-vdW-DF2": [3.23, 3.23, -16.5, -10.6, -6.6], "r²SCAN+rVV10": [3.99, 3.99, -24.5, -17.3, -12.2], "optB88-vdW": [3.47, 3.47, -19.0, -12.7, -8.4], "RPBE": [2.07, 2.07, -4.0, -0.4, 2.2], "log10_prefactor": 17.8}], "H2*": [{"step": "H2* → H2(g)", "values": "as above"}, {"step": "H2* → 2 H*", "values": "as above"}, {"step": "H2* + F* → F* + 2 H*", "note": "Its top isn't a converged saddle, but is held where a learned potential's was. No minimum was found for HF*, whose pieces stand for it.", "rev-vdW-DF2": [-0.57, 1.55, -5.2, -2.3, -0.3], "r²SCAN+rVV10": [-0.92, 1.62, -5.9, -2.9, -0.8], "optB88-vdW": [-0.73, 1.61, -5.8, -2.8, -0.8], "RPBE": [-0.76, 1.47, -4.3, -1.6, 0.3], "log10_prefactor": 11.3}], "NH3*": [{"step": "NH3* + NH* → 2 NH2*", "rev-vdW-DF2": [-1.08, 0.0, 13.0, 13.1, 13.1], "r²SCAN+rVV10": [-1.15, 0.0, 13.0, 13.1, 13.1], "optB88-vdW": [-1.06, 0.0, 13.0, 13.1, 13.1], "RPBE": [-0.8, 0.0, 13.0, 13.1, 13.1], "bonds_at_the_saddle": "N–H 1.41 Å, N–H 1.25 Å", "log10_prefactor": 13.1}, {"step": "NH3* + N* → NH2* + NH*", "rev-vdW-DF2": [-1.4, 0.0, 13.0, 13.1, 13.1], "r²SCAN+rVV10": [-1.51, 0.0, 13.0, 13.1, 13.1], "optB88-vdW": [-1.45, 0.0, 13.0, 13.1, 13.1], "RPBE": [-1.52, 0.0, 13.0, 13.1, 13.1], "bonds_at_the_saddle": "N–H 1.44 Å, N–H 1.26 Å", "log10_prefactor": 13.1}, {"step": "NH3* → NH3(g)", "rev-vdW-DF2": [1.07, 1.07, 4.5, 6.3, 7.5], "r²SCAN+rVV10": [1.17, 1.17, 3.4, 5.4, 6.7], "optB88-vdW": [1.11, 1.11, 4.1, 5.9, 7.2], "RPBE": [0.59, 0.59, 9.6, 10.5, 11.1], "log10_prefactor": 15.7}, {"step": "NH3* → NH2* + H*", "values": "as above"}]}, "the_precursor_alone": {"about": "One dose and purge of the precursor on the clean face at 400 °C, in rev-vdW-DF2's simulation.", "gases_given_off_less_taken_up_per_nm2": {"HfF4(g)": -3.5, "HfF3(g)": 0.0072}, "left_on_each_nm2": {"HfF4*": 3.5}, "one_of_its_routes": "HfF4(g) → HfF4*", "steps": [{"step": "HfF4(g) → HfF4*", "values": "as above"}]}, "by_thermodynamics": {"about": "Each reactant's most favourable overall reaction by itself or with the film, whatever its rate, among the calculated solids and this network's gases, by rev-vdW-DF2's free energy at 300 °C.", "HfF4": {"reaction": "HfF4(g) → HfF4(s)", "electronic energy, and free energy at 200, 300 and 400 °C with each gas at 1 bar, in eV": {"rev-vdW-DF2": [-1.99, -0.91, -0.7, -0.5], "r²SCAN+rVV10": [-2.72, -1.64, -1.43, -1.23], "optB88-vdW": [-2.29, -1.21, -1.0, -0.8], "RPBE": [-0.54, 0.53, 0.74, 0.95]}, "agreement": "The functionals disagree on the sign at 300 °C, where they differ by up to 2.17 eV, or 224% of its mean size."}, "H2": "none", "NH3": {"reaction": "3 HfN(s) + NH3(g) → Hf3N4(s) + 3/2 H2(g)", "electronic energy, and free energy at 200, 300 and 400 °C with each gas at 1 bar, in eV": {"rev-vdW-DF2": [-0.07, -0.45, -0.47, -0.5], "r²SCAN+rVV10": [-0.35, -0.73, -0.75, -0.77], "optB88-vdW": [-0.27, -0.65, -0.67, -0.69], "RPBE": [0.44, 0.06, 0.04, 0.02]}, "agreement": "The functionals disagree on the sign at 300 °C, where they differ by up to 0.79 eV, or 164% of its mean size."}}, "decomposition_in_the_gas": {"method": "Single points in Gaussian bases in our DFT code, on PBE0-D3(BJ) structures, for the single steps that a search with the learned potential OrbMol-v2 found likeliest. Saddles have transition-state theory's rates, and bonds that break without one a ceiling, from rejoining at every collision. The rates are for 10 Pa of the vapour in 100 Pa of N2, and are forward ones alone, so less is lost where the products rejoin. Surfaces, chains and routes of several steps aren't counted, and can be far faster. Against 5 measured rates of silanes' and aluminium alkyls' eliminations at high pressure, the rates were off by a mean factor of 18.1 in ωB97M-V, 19.8 in PBE0-D3(BJ) and 86.0 in r²SCAN-D4. As free-energy barriers, in ωB97M-V, 8 differences between them of over 0.2 eV (0.68 on average) were 29% off, and 100% had the right sign. So ωB97M-V missed our pass mark (tenfold, with differences under 50% off and 85% right in sign). No transition metal's rate was checked, nor the slowing at low pressure. These rates aren't in the simulation.", "HfF4": {"fastest_at_400_°C": "HfF4 → HfF3 + F", "doubts": ["Some of these results are doubtful; see the notes after them."], "log10 of a ceiling on the calculated channels' forward rate per second at 200, 300 and 400 °C": {"ωB97M-V": [-55.9, -43.1, -34.3], "PBE0-D3(BJ)": [-54.0, -41.6, -33.0], "r²SCAN-D4": [-55.5, -42.9, -34.1], "ωB97M(2)": [-55.4, -42.7, -33.9], "CCSD(T)": [-57.0, -43.9, -35.0]}, "notes_on_the_results": {"doubts": ["The splitting of Hf2F8 isn't counted as decomposition. In ωB97M-V, 4.24% of the formula units in 10 Pa are single HfF4 at 100 °C, and 100% at 400 °C. The total lacks their reactions with each other, and the oligomers' own channels."]}}, "H2": {"fastest_at_400_°C": "H2 → 2 H", "log10 of a ceiling on the calculated channels' forward rate per second at 200, 300 and 400 °C": {"ωB97M-V": [-39.8, -31.6, -25.8], "PBE0-D3(BJ)": [-38.0, -30.1, -24.5], "r²SCAN-D4": [-39.4, -31.3, -25.6], "ωB97M(2)": [-39.8, -31.6, -25.8], "CCSD(T)": [-40.2, -31.9, -26.1]}}, "NH3": {"fastest_at_400_°C": "NH3 → NH2 + H", "log10 of a ceiling on the calculated channels' forward rate per second at 200, 300 and 400 °C": {"ωB97M-V": [-38.2, -29.6, -23.6], "PBE0-D3(BJ)": [-36.8, -28.6, -22.7], "r²SCAN-D4": [-36.3, -28.1, -22.3], "ωB97M(2)": [-38.4, -29.8, -23.8], "CCSD(T)": [-37.9, -29.4, -23.5]}}}}, "simulated_growth": {"about": "Simulated every 25 °C. Growth is the metal's atoms a nm² in the last cycle, and counts from 0.15. It's unlimited, as in chemical vapour deposition, if it's over 30 or if a dose of the precursor by itself still deposits over a quarter as much after 200 to 1,900 s of it, on the shared steps, which lack any traps or routes that this cycle's add. That deposit may then still be changing, by tenfold or more. What one reactant deposits otherwise is named at about that share, and etching is a net loss of the metal. Such rates assume an endless supply of gas. Self-limited growth needn't be saturated, since the cycle may clear the residues that stop a reactant by itself. A window is where growth is self-limited, the metal's share of the deposit is within 9 at.% of the film's, the precursor doesn't go on depositing with its residues, and no foreign solid is named. One is named only if it's favoured at the end of every dose (in unlimited growth, of the precursor's), among the elements and the incomplete set of compounds, nearly all binary, that were calculated. The face also has to hold over one atom a nm² of each of its foreign elements, even if only in whole ligands, so a solid may be favoured within a window too. Of several, the one that gains most for each of its atoms is named, though another may be more stable. Here a deposit with over 7 N for 6 Hf is off the film's composition too, since Hf3N4 would otherwise count as HfN. All four functionals put every checked deposition from a halide, a carbonyl or RuO4 too far uphill, by about half of its enthalpy's mean size, so a lack of growth, or etching, may be false even where they agree.", "doubt": "On a nitride the model has only some of the states through which a real cycle may run, and the metal has to lose its halogens and organic ligands before it joins the film. That can decide the outcome, so a lack of growth may be false. In rev-vdW-DF2 a deposit of another composition grows at 625 to 650 °C, which doesn't count as the film. At 625 °C the solids gain 1.3 N for each Hf. In rev-vdW-DF2 HfF4's dose is over 10,000 times its vapour pressure at 50 to 225 °C, so it would probably just condense there. The model doesn't let it, so any growth there may be false.", "rev-vdW-DF2": {"outcomes": {"50 to 550 °C": "no growth of HfN", "575 to 600 °C": "no growth of HfN; a dose converts or removes nearly all of the main solid within reach, so the amounts may depend on that assumed depth", "625 to 650 °C": "self-limited growth, off the film's composition; a dose converts or removes nearly all of the main solid within reach, so the amounts may depend on that assumed depth"}, "°C": [100, 150, 200, 250, 300, 350, 400], "Hf in a cycle": [0, 0, 0, 0, 0, 0, 0], "N in a cycle": [0.023, 0, 0, 0, 0, 0, 0], "Hf from the precursor alone": [0, 0, 0, 0, 0, 0, 0], "at_400_°C_where_the_cycles_give_no_growth": {"left_on_each_nm2": {"Hf(NH)F4*": 3.2}, "most_limiting_step": "HfNF* → HfN* + F*, in the dose and purge of NH3. Its barrier on the bare face is 1.11 eV. Made ten times faster both ways, it raises the growth a few cycles later from 5.2e-06 to 2.1e-05, the most of 32 tried that pile up no residue. Over the last 20 of 200 more cycles the mean growth is 1.8e-05 with that haste, and 5.2e-06 without."}}, "r²SCAN+rVV10": {"outcomes": {"50 to 625 °C": "no growth of HfN", "650 °C": "no growth of HfN; a dose converts or removes nearly all of the main solid within reach, so the amounts may depend on that assumed depth"}, "°C": [100, 150, 200, 250, 300, 350, 400], "Hf in a cycle": [0, 0, 0, 0, 0, 0, 0], "N in a cycle": [0, 0, 0, 0, 0, 0, 0], "Hf from the precursor alone": [0, 0, 0, 0, 0, 0, 0], "at_400_°C_where_the_cycles_give_no_growth": {"left_on_each_nm2": {"Hf(NH)F4*": 3.2, "NH*": 1.5, "NH2*": 0.12, "H*": 0.061}, "most_limiting_step": "F* + H* → HF(g), in the dose and purge of H2. Its barrier on the bare face is 3.29 eV. Made ten times faster both ways, it raises the growth a few cycles later from 4.6e-06 to 2.4e-05, the most of 31 tried that pile up no residue. Over the last 20 of 200 more cycles the mean growth is 2.4e-05 with that haste, and 4.6e-06 without."}}, "optB88-vdW": {"outcomes": {"50 to 550 °C": "no growth of HfN", "575 to 600 °C": "no growth of HfN; a dose converts or removes nearly all of the main solid within reach, so the amounts may depend on that assumed depth", "625 to 650 °C": "self-limited growth, off the film's composition; a dose converts or removes nearly all of the main solid within reach, so the amounts may depend on that assumed depth"}, "°C": [100, 150, 200, 250, 300, 350, 400], "Hf in a cycle": [0, 0, 0, 0, 0, 0, 0], "N in a cycle": [0.0081, 0, 0, 0, 0, 0, 0], "Hf from the precursor alone": [0, 0, 0, 0, 0, 0, 0], "at_400_°C_where_the_cycles_give_no_growth": {"left_on_each_nm2": {"Hf(NH)F4*": 3.2, "NH*": 0.089}, "most_limiting_step": "Hf(NH2)F4* → HfF4* + NH2*, in the dose and purge of H2. Its barrier on the bare face is 1.32 eV. Made ten times faster both ways, it raises the growth a few cycles later from 1.2e-05 to 0.00014, the most of 31 tried that pile up no residue. Over the last 20 of 200 more cycles the mean growth is 0.00014 with that haste, and 1.2e-05 without."}}, "RPBE": {"outcomes": {"50 to 450 °C": "no growth of HfN", "475 to 600 °C": "no growth of HfN; a dose converts or removes nearly all of the main solid within reach, so the amounts may depend on that assumed depth", "625 to 650 °C": "self-limited growth, off the film's composition; a dose converts or removes nearly all of the main solid within reach, so the amounts may depend on that assumed depth"}, "°C": [100, 150, 200, 250, 300, 350, 400], "Hf in a cycle": [0, 0, 0, 0, 0, 0, 0], "N in a cycle": [0, 0.018, 0, 0, 0, 0, 0], "Hf from the precursor alone": [0, 0, 0, 0, 0, 0, 0], "at_400_°C_where_the_cycles_give_no_growth": {"left_on_each_nm2": {"Hf(NH)F4*": 3.2, "NH*": 0.51}, "most_limiting_step": "F* + H* → HF(g), in the dose and purge of H2. Its barrier on the bare face is 2.66 eV. Made ten times faster both ways, it raises the growth a few cycles later from 0.00098 to 0.0051, the most of 26 tried that pile up no residue. Over the last 20 of 200 more cycles the mean growth is 0.005 with that haste, and 0.00098 without."}}, "rev-vdW-DF2, if every adsorbate crowds every other": {"50 to 525 °C": "no growth of HfN", "550 to 650 °C": "self-limited growth, off the film's composition"}, "rev-vdW-DF2, if a metal atom can join or leave the film with one halogen, as at a kink": {"50 to 550 °C": "no growth of HfN", "575 to 600 °C": "no growth of HfN; a dose converts or removes nearly all of the main solid within reach, so the amounts may depend on that assumed depth", "625 to 650 °C": "self-limited growth, off the film's composition; a dose converts or removes nearly all of the main solid within reach, so the amounts may depend on that assumed depth"}}, "one_simulated_cycle": {"about": "Cycle 6 of rev-vdW-DF2's simulation at 625 °C, on each nm². Only the largest amounts are given.", "doses": [{"dose": "HfF4", "gases_given_off_less_taken_up": {"HfF4(g)": -0.46, "HfF3(g)": 0.28}, "left_after_its_purge": {"F*": 4.7}, "change_in_solids": {"HfN(s)": 0.72, "Hf3N4(s)": -0.18}}, {"dose": "H2", "gases_given_off_less_taken_up": {"H2(g)": -3.2, "NH3(g)": 1.9, "HF(g)": 0.78}, "left_after_its_purge": {"F*": 3.9}, "change_in_solids": {"HfN(s)": 5.6, "Hf3N4(s)": -1.9}}, {"dose": "NH3", "gases_given_off_less_taken_up": {"H2(g)": 89000, "NH3(g)": -60000, "N2(g)": 30000, "HF(g)": 0.22}, "left_after_its_purge": {"F*": 3.7}, "change_in_solids": {"HfN(s)": -6.3, "Hf3N4(s)": 2.1}}]}, "simulated_window_up_to_400_°C": {"rev-vdW-DF2": "none", "r²SCAN+rVV10": "none", "optB88-vdW": "none", "RPBE": "none", "agreement": "No functional has one.", "rev-vdW-DF2, if every adsorbate crowds every other": "none", "rev-vdW-DF2, if a metal atom can join or leave the film with one halogen, as at a kink": "none"}}